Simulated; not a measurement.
{"formula": "La3PuO8", "space_group": "Cmcm", "property": "band gap", "method": {"name": "HSE06, without phonons or spin–orbit coupling", "program": "dft", "known_error": "We have no test on such magnets, and in our tests on four magnetic dioxides of actinides HSE06 missed the measured gap by 0.3 eV on average."}, "notes": ["Whether the gap is direct is judged in the zone of the magnetic cell, which is twice as large as the crystal's primitive cell and folds its bands.", "Spin–orbit coupling, which is left out, splits a partly filled f shell, and may change this gap markedly.", "The remaining notes are on the crystal's structure and ground state.", "A partly filled 5f shell has several states in r²SCAN, and a calculation can end in one that is up to 0.1 eV per atom above the lowest, with another gap and another ranking of the magnetic orders.", "r²SCAN puts the filled 5f levels of plutonium too high and the empty ones too low, so the real gap may be much wider than r²SCAN's, as it was by 1.5 to 2 eV in our tests of three dioxides.", "r²SCAN can choose the wrong magnetic order, or give one to a crystal that really has none."], "caution": "The crystal's structure or ground state is in some doubt; see the notes after the results.", "structure": {"cell": {"a": 8.903, "b": 12.454, "c": 6.422}, "sites": [["La", "4c", 0, 0.1027, 0.25], ["La", "8g", 0.218, 0.3921, 0.25], ["Pu", "4c", 0, 0.6852, 0.25], ["O", "4c", 0, 0.5262, 0.25], ["O", "4c", 0, 0.8429, 0.25], ["O", "8e", 0.1614, 0, 0], ["O", "8f", 0, 0.3067, 0.0573], ["O", "8g", 0.2274, 0.6941, 0.25]], "relaxed_in": "r²SCAN", "starting_structure": "a guess, made by putting other elements into another crystal's structure, and relaxing or resizing it with learned potentials"}, "values": {"band_gap_eV": 3.03, "gap_type": "direct", "least_direct_gap_eV": 3.03, "band_gap_with_spin_orbit_eV": null}, "ground_state": {"method": "r²SCAN", "program": "dft", "energy_above_hull_meV_per_atom": 0, "band_gap_eV": 1.9, "band_gap_with_spin_orbit_eV": 1.53, "magnetic_order": "antiferromagnetic"}, "notes_on_the_results": {"notes": ["HSE06 with spin–orbit coupling isn't set up here for magnets. The change that the coupling makes in r²SCAN would leave a gap of 2.67 eV, but what it does to this partly filled shell there needn't hold in HSE06.", "The remaining notes are on the crystal's structure and ground state.", "The ground state's moments on plutonium are the spins alone, without the orbital moments that spin–orbit coupling brings. The real moments on plutonium, and their order, may be quite different, or they may vanish.", "The ground state's band edges weren't searched for again with spin–orbit coupling, so its gap with that may be too wide."]}, "run_times": {"this_property": ["HSE06 single point with band energies, 2 runs (48 atoms, 12 k-points, bands at 5 k-points, spin-polarised): 23 to 25 min each on 32 vCPUs (AMD EPYC).", "PBEsol+U single point, 2 runs (48 atoms, 4 k-points, spin-polarised): 80 to 86 s each on 4 vCPUs (Intel Xeon).", "PBEsol+U search for the lowest filling of the orbitals (48 atoms, 4 k-points, spin-polarised, light settings): 4.2 min on 4 vCPUs (Intel Xeon).", "Together these used 26 vCPU-hours."]}}